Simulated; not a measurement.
{"formula": "KSbO3", "space_group": "Fd-3m", "property": "effective masses", "method": {"name": "r²SCAN without spin–orbit coupling or phonons, as the bare bands' conductivity masses, averaged over each edge's carriers at 300 K", "program": "The DFT code and BoltzTraP2 26.3.1", "known_error": "We have no test on bands as narrow as its holes', whose masses depend strongly on the functional, and whose real carriers often hop as small polarons, while in our tests the electrons' masses of 12 semiconductors were 8% off HSE06's."}, "notes": ["The distance to the next band is the least at one k-point, among the states within 0.1 eV of the edge.", "Coordinates of k are in the reciprocal axes of the conventional cell.", "The remaining notes are on the crystal's structure and ground state.", "A real form can lie above another if it is made at high pressure or temperature. DFT can also misrank two forms, as r²SCAN puts rutile above anatase, and hcp Co above bcc.", "The gap in r²SCAN is typically 20 to 30% too narrow, by our tests."], "caution": "The crystal's structure or ground state is in some doubt; see the notes after the results.", "values": {"electron_mass_mₑ": 0.29, "electron_density_of_states_mass_mₑ": 0.29, "effective_density_of_conduction_states_at_300_K_per_cm3": 3.9e+18, "conduction_bottom_at": "Γ", "distance_to_the_next_conduction_band_eV": 2.46, "hole_mass_mₑ": 3.4, "hole_density_of_states_mass_mₑ": 12, "effective_density_of_valence_states_at_300_K_per_cm3": 1.1e+21, "valence_top_at": "near k = (0.67, 0.67, 0)", "distance_to_the_next_valence_band_eV": 0.0}, "structure": {"origin_choice": 2, "cell": {"a": 10.491}, "sites": [["K", "16c", 0, 0, 0], ["Sb", "16d", 0.5, 0.5, 0.5], ["O", "48f", 0.4305, 0.125, 0.125]], "relaxed_in": "r²SCAN", "starting_structure": "a calculated one from the Materials Project"}, "ground_state": {"method": "r²SCAN", "program": "dft", "energy_above_hull_meV_per_atom": 20, "magnetic_order": "none"}, "notes_on_the_results": {"notes": ["The remaining notes are on the crystal's structure and ground state.", "The crystal lies 20 meV per atom above another structure of this formula, a measured one (COD 1011292) in space group Pn-3."]}, "run_times": {"this_property": ["r²SCAN single point with band energies, 3 runs (20 atoms, 3×3×3 k-mesh): from 6 s (bands at 1 k-point) to 10 s (bands at 14 k-points) on 4 vCPUs (AMD EPYC), summing to 26 s.", "r²SCAN single point with band energies, 4 runs (20 atoms, 3×3×3 k-mesh): from 13 s (bands at 157 k-points) to 17 s (bands at 96 k-points) on 16 vCPUs (AMD EPYC), summing to 61 s.", "BoltzTraP2, band interpolation and Boltzmann transport (20 atoms, 6 bands, 243 irreducible k-points): 9 s on 4 vCPUs (AMD EPYC).", "Together these used 19 vCPU-minutes."]}}